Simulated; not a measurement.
{"formula": "SrN2Br2", "space_group": "C2/m", "property": "spin–orbit splittings at the band edges", "method": {"name": "r²SCAN with spin–orbit coupling", "program": "dft", "known_error": "In our tests on 11 semiconductors with no atom heavier than tellurium, r²SCAN's split-off energies were typically 5% under the measured ones (in Carrier and Wei, arXiv:cond-mat/0403409), while its gaps are usually too narrow, and its spin splittings have had only one test against measurement (Sakano et al., arXiv:1205.3005)."}, "notes": ["The bands, and so the gap, were made self-consistent with spin–orbit coupling, with no atom moved.", "The crystal has an inversion, which with time reversal keeps every level twofold, so no band's spins are split.", "Coordinates of k are in the reciprocal axes of the conventional cell.", "The remaining notes are on the crystal's structure and ground state.", "The gap in r²SCAN+rVV10 is typically 20 to 30% too narrow, by our tests."], "caution": "The crystal's structure or ground state is in some doubt; see the notes after the results.", "values": {"r²SCAN_gap_without_the_coupling_eV": 5.5, "r²SCAN_gap_with_the_coupling_eV": 5.42, "valence_top_at": "near k = (0.31, 0, −0.22)", "conduction_bottom_at": "Γ", "valence_spin_splitting_meV": 0, "valence_spin_splitting_coefficient_α_eV_Å": 0, "conduction_spin_splitting_meV": 0, "conduction_spin_splitting_coefficient_α_eV_Å": 0}, "structure": {"cell": {"a": 7.852, "b": 4.553, "c": 9.161, "beta": 99.6}, "sites": [["Sr", "2a", 0, 0, 0], ["N", "4i", 0.0469, 0, 0.4621], ["Br", "4i", 0.3671, 0, 0.1725]], "relaxed_in": "r²SCAN+rVV10", "starting_structure": "a calculated one from the Alexandria database"}, "ground_state": {"method": "r²SCAN+rVV10", "program": "dft", "energy_above_hull_meV_per_atom": 49, "magnetic_order": "none"}, "notes_on_the_results": {"notes": ["Without the coupling, neither edge is a threefold level that lies clear of the other bands, so no split-off energy is given.", "The remaining notes are on the crystal's structure and ground state.", "Started from a learned potential's guess instead, DFT relaxes the crystal into another form, with space group P-3m1 and 29.05 Å³ per atom, which is 6 meV per atom lower, and which the energy above the hull doesn't count."]}, "run_times": {"this_property": ["r²SCAN single point, 2 runs (5 atoms): 4 s (50 k-points) and 8 s (256 k-points) on 4 vCPUs (Intel Xeon).", "r²SCAN single point with band energies, 2 runs (5 atoms, 50 k-points): 9 s (bands at 24 k-points) and 17 s (bands at 122 k-points) on 4 vCPUs (Intel Xeon).", "r²SCAN+SOC single point with band energies (5 atoms, 50 k-points, with a search for the band edges over many further k-points): 5 s on 16 vCPUs (Intel Xeon).", "Together these used 3.9 vCPU-minutes."]}}